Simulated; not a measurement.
{"subject": "InAlP₂ with Ge on 3.12% of the P sites (6.8×10²⁰ cm⁻³)", "series": ["Dopants on 3.12% of the P sites of InAlP₂ (6.8×10²⁰ cm⁻³)", "Ge on P in InAlP₂"], "host": {"name": "InAlP₂", "space_group": "P-4m2", "conventional_vectors_ang": {"a": [0.0, -4.016, 0.0], "b": [4.016, 0.0, 0.0], "c": [0.0, 0.0, 5.694]}, "about": "Its lattice was relaxed beforehand in our DFT code, with r²SCAN. It's an ordered model of an alloy whose real crystals are usually disordered.", "conduction_edge_at": "M", "valence_edge_at": "Γ"}, "cell": {"about": "One neutral dopant in a periodic cell with the undoped lattice, so the dopants form an ordered array, all of them substitutional, with no pairs, clusters or compensating defects. It doesn't show whether so much can be dissolved, or how much of it would be active in a real sample. In particular, one neutral dopant can't form a negative DX centre by taking another's electron.", "formula": "In16Al16P31Ge", "nearest_dopants_apart_ang": 11.4, "vectors_ang": [[0.0, 0.0, -11.388], [8.033, 8.033, 5.694], [8.033, -8.033, -5.694]]}, "structure": {"method": "r²SCAN in VASP 6.6.1 (our patched build), on a k-mesh of 3×3×3, through Γ, with our own optimiser. PBEsol first relaxed 6 starts with no symmetry in a cell of 64 atoms: the dopant on its site, with its neighbours moved out or in, with a bond broken in either of two ways, and shaken. r²SCAN then relaxed the lowest few there, each with the symmetry that it nearly had, and the best once more with no symmetry and a bond stretched. A form with less symmetry is taken only if it's lower by about 0.03 eV. In r²SCAN, a dopant whose valence differs from the replaced atom's began with a moment, and unless one is given lost it, or was lower without it. A hybrid's own relaxation, which wasn't run, might trap a carrier that this leaves free.", "site": "P site, beside 2 Al and 2 In", "point_group": "mm2", "keeps_the_site's_symmetry": true, "dopant's_move_ang": 0.12, "bonds_ang": ["Al 2.439", "Al 2.439", "In 2.640", "In 2.640"], "moment_bohr_magnetons": 0.99, "the_replaced_atom's_bonds_ang": ["Al 2.389", "Al 2.389", "In 2.538", "In 2.538"], "atoms_near_the_dopant_ang": ["Ge 0.000 0.000 0.000", "Al 2.108 0.000 1.226", "Al -2.108 0.000 1.226", "In 0.000 -1.956 -1.773", "In 0.000 1.956 -1.773", "P 2.039 -2.015 2.510", "P -2.039 -2.015 2.510", "P -2.039 2.015 2.510", "P 2.039 2.015 2.510", "P 0.000 3.947 -0.123", "P 0.000 -3.947 -0.123", "P 4.073 0.000 -0.118", "P -4.073 0.000 -0.118"]}, "lattice_strain": {"method": "r²SCAN in VASP 6.6.1 (our patched build): the doped cell's stress, less the undoped cell's and corrected for the plane waves' cutoff and the forces left on its atoms, over the host's stiffness. This is the strain that would free the cell, to first order, averaged over the dopant's orientations. It includes the free carriers' own effect. The bands below are at the undoped lattice, and the gap's further change is the undoped host's under this strain, in r²SCAN.", "known_error": "Against measured lattices, for 17 dopants in Si, Ge, diamond, GaAs, GaSb and two oxides, the median error in the strain over the dopants' density was 0.25 Å³, or 9%, with every sign right, which passed our check. In those oxides, Nb's in SrTiO₃ was 1% too large, and Sn's in In₂O₃ 37% too small. It has no layered host.", "mean_linear_strain_percent": 0.16, "by_axis_percent": {"across c": -0.008, "along c": 0.498}, "linear_strain_over_the_dopants'_density_ang3": 2.36, "gap's_further_change_eV": -0.009}, "bands": {"method": "Each method is a self-consistent run in VASP 6.6.1 (our patched build) on the structure above, with a Gaussian smearing of 0.08 eV and no spin–orbit coupling. Our own script unfolds its orbitals by projecting them on the host's Bloch states. A doped cell's band edge is where most of the weight of the host's edge state has gone, so the dopant's own states may lie in the gap beyond it. Where the dopant splits degenerate states, an edge or valley is the mean of those that fold onto one k-point of the cell. Changes are from the same cell with no dopant, and an edge's own shift is against the mean potential at the cores of the host's atoms beyond the dopant's neighbours. A share on an atom is that of the weight within all the atoms' spheres. Carriers count as free where over half of their orbital (or 35%, if that gives a whole number of them) lies on the host's few states nearest the edge, or nearly all on its nearest dozen, and the edge itself holds some. Two filled orbitals that share one such state evenly count as one. The plane waves reach 430 eV, with the PAW files Al_GW, Ge_d_GW, In_d_GW and P_GW. Levels are from the doped cell's valence edge, and their ranges are over the k-points that were run. The dopant's own are the states with over a quarter of their weight on it, within the energies that were looked at. For these levels, an edge that isn't well defined is taken as the undoped cell's, aligned by the potential at the cores, or, in a cell with no free carriers or partly filled band, as its lowest empty level, if that is higher.", "known_error": "Which of a dopant's carriers are bound, and its own levels, weren't checked against measurements, and one dopant in a cell can't be a mixture of charge states. Mo on 6.25% of In₂O₃'s In sites has no free electrons here in HSE06, though measured Mo-doped films have 2 to 5×10²⁰ cm⁻³. In our tests on F in ZnO and Al in Si, a cutoff of 620 eV with finer grids moved the meta-GGAs' change of gap, Fermi level and mass by at most 1%. For Al in 54 atoms of Si, a finer k-mesh moved HSE06's by 3%, 1% and under 1%. The array's shape matters. For 147 dopants in two shapes of cell, scaled to one concentration, r²SCAN's change of gap differed by a median of 0.012 eV (28% of it), and for one in ten by over 0.04 eV, or more than its own size. ", "r²SCAN, a meta-GGA": {"k_mesh": "3×3×3, through Γ", "spin": "It was started with a moment, and the array's moments are all parallel. An edge's level is the two spins' mean.", "outcome": "It gives no free carriers.", "moment_bohr_magnetons": {"cell": 0.99, "in_the_dopant's_sphere": 0.18, "in_its_neighbours'": 0.11}, "undoped_gap_eV": 1.92, "conduction_edge": {"shift_eV": 0.022, "weight_kept_percent": 99, "on_the_dopant_percent": 0.9, "split_in_the_minority_spin_between": [{"shift_eV": 0.005, "weight_percent": 49}, {"shift_eV": 0.045, "weight_percent": 49}], "minority_spin_over_majority_eV": 0.011}, "valence_edge": {"note": "It isn't well defined, since the dopant spreads its weight over levels that lie well apart.", "split_in_the_minority_spin_between": [{"shift_eV": -0.237, "weight_percent": 25}, {"shift_eV": 0.114, "weight_percent": 45}, {"shift_eV": 0.525, "weight_percent": 24}]}, "gap_between_the_cell's_filled_and_empty_bands_at_the_k_points_run_eV": 0.165, "next_valleys": [{"band": "conduction", "at": "0.21 of the way from Γ to Z", "from_the_edge_when_undoped_eV": 0.134, "change_eV": 0.003}, {"band": "conduction", "at": "R", "from_the_edge_when_undoped_eV": 0.267, "change_eV": 0.001}], "impurity_bands_in_the_gap": [{"spin": "minority", "mean_eV": 0.4, "range_eV": [0.29, 0.58], "filled_percent": 1, "on_the_dopant_percent": 25, "on_its_neighbours_percent": 25, "can_hold_electrons": 1}], "energies_looked_at_eV": [-0.9, 4.1]}, "TASK, a meta-GGA made for band gaps": {"k_mesh": "3×3×3, through Γ", "spin": "It was started with a moment, and the array's moments are all parallel. An edge's level is the two spins' mean.", "outcome": "It gives no free carriers.", "moment_bohr_magnetons": {"cell": 1.0, "in_the_dopant's_sphere": 0.23, "in_its_neighbours'": 0.1}, "undoped_gap_eV": 2.321, "conduction_edge": {"shift_eV": 0.013, "weight_kept_percent": 99, "on_the_dopant_percent": 1.4, "minority_spin_over_majority_eV": 0.031}, "valence_edge": {"note": "It isn't well defined, since the dopant spreads its weight over levels that lie well apart.", "split_in_the_minority_spin_between": [{"shift_eV": -0.227, "weight_percent": 29}, {"shift_eV": 0.134, "weight_percent": 45}, {"shift_eV": 0.668, "weight_percent": 20}]}, "gap_between_the_cell's_filled_and_empty_bands_at_the_k_points_run_eV": 0.331, "next_valleys": [{"band": "conduction", "at": "0.21 of the way from Γ to Z", "from_the_edge_when_undoped_eV": 0.366, "change_eV": 0.004}, {"band": "conduction", "at": "R", "from_the_edge_when_undoped_eV": 0.37, "change_eV": 0.01}], "impurity_bands_in_the_gap": [{"spin": "minority", "mean_eV": 0.57, "range_eV": [0.48, 0.73], "filled_percent": 0, "on_the_dopant_percent": 28, "on_its_neighbours_percent": 25, "can_hold_electrons": 1}], "dopant's_own_levels": [{"shell": "p", "lies": "in the gap", "spin": "minority", "mean_eV": 0.56, "range_eV": [0.51, 0.72], "filled_percent": 0, "on_the_dopant_percent": 28}], "energies_looked_at_eV": [-0.9, 4.8], "notes": ["This method puts another state lowest at the conduction edge's k-point than the others do, so its edge and its change of gap are that state's."]}, "LAK, a meta-GGA made for gaps and bonding": {"k_mesh": "3×3×3, through Γ", "spin": "It was started with a moment, and the array's moments are all parallel. An edge's level is the two spins' mean.", "outcome": "It gives no free carriers.", "moment_bohr_magnetons": {"cell": 1.0, "in_the_dopant's_sphere": 0.21, "in_its_neighbours'": 0.14}, "undoped_gap_eV": 2.325, "gap_change_eV": -0.03, "conduction_edge": {"shift_eV": 0.018, "weight_kept_percent": 99, "on_the_dopant_percent": 1.0, "minority_spin_over_majority_eV": 0.012}, "valence_edge": {"shift_eV": 0.048, "weight_kept_percent": 77, "on_the_dopant_percent": 7.2, "split_in_the_minority_spin_between": [{"shift_eV": -0.185, "weight_percent": 32}, {"shift_eV": 0.114, "weight_percent": 45}, {"shift_eV": 0.793, "weight_percent": 17}], "minority_spin_over_majority_eV": -0.118}, "gap_between_the_cell's_filled_and_empty_bands_at_the_k_points_run_eV": 0.502, "next_valleys": [{"band": "conduction", "at": "0.21 of the way from Γ to Z", "from_the_edge_when_undoped_eV": 0.137, "change_eV": -0.001}, {"band": "conduction", "at": "R", "from_the_edge_when_undoped_eV": 0.323, "change_eV": -0.002}], "impurity_bands_in_the_gap": [{"spin": "minority", "mean_eV": 0.66, "range_eV": [0.57, 0.81], "filled_percent": 0, "on_the_dopant_percent": 28, "on_its_neighbours_percent": 28, "can_hold_electrons": 1}], "dopant's_own_levels": [{"shell": "p", "lies": "in the gap", "spin": "minority", "mean_eV": 0.66, "range_eV": [0.6, 0.8], "filled_percent": 0, "on_the_dopant_percent": 28}], "energies_looked_at_eV": [-1.1, 4.4], "notes": ["The cell's own gap is narrower than that between these edges, since other states lie between them."]}, "no_result": {"HSE06": "It wasn't run in this cell."}, "agreement": "The methods agree on the number of free carriers."}, "run_times": ["PBEsol relaxation of a doped cell in VASP, 6 runs (64 atoms): 192 to 449 s each on 8 vCPUs (AMD EPYC).", "r²SCAN relaxation of a doped cell in VASP, 2 runs (64 atoms): 2,006 to 6,794 s each on 32 vCPUs (AMD EPYC).", "r²SCAN bands of the doped cell in VASP (64 atoms): 2,215 s on 32 vCPUs (AMD EPYC).", "r²SCAN bands of the undoped cell in VASP (64 atoms): 854 s on 32 vCPUs (AMD EPYC).", "TASK bands of the doped cell in VASP (64 atoms): 1,871 s on 32 vCPUs (AMD EPYC).", "TASK bands of the undoped cell in VASP (64 atoms): 747 s on 32 vCPUs (AMD EPYC).", "LAK bands of the doped cell in VASP (64 atoms): 2,494 s on 32 vCPUs (Intel Xeon).", "LAK bands of the undoped cell in VASP (64 atoms): 1,203 s on 32 vCPUs (Intel Xeon).", "r²SCAN stress of the doped cell in VASP (64 atoms): 2,122 s on 32 vCPUs (AMD EPYC).", "r²SCAN stress of the undoped cell in VASP (64 atoms): 950 s on 32 vCPUs (AMD EPYC)."]}